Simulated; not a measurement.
{"formula": "VRh2Pd", "space_group": "P4/mmm", "property": "magnetocrystalline anisotropy and orbital moments", "method": {"name": "r²SCAN with spin–orbit coupling, in the projected form, by second variation, summed by tetrahedra", "program": "dft", "known_error": "On 20 ferromagnetic metals in our tests, given their measured structures and orders, it had the measured easy direction for 16 and the anisotropy constant within a factor of two for 10, but another order can reverse its sign. r²SCAN has no unique form for spins that can tilt. On 60 random magnets with small cells, in the DFT code but with smearing, older PAW data and coarser k-meshes, the spin–orbit part in its multicollinear form, which we trust less, differed from the projected form's by a median of 21%, and had the other sign for 6. In the projected form, second variation came within 10% of self-consistent runs for 56 of the 58 of those that had both."}, "notes": ["The anisotropy is for 0 K, and includes the dipolar energy. We haven't tested the orbital moments against measurements.", "The remaining notes are on the crystal's structure and ground state.", "r²SCAN can give a metal moments that are too large, or that the real one lacks, and can choose the wrong order."], "caution": "Some of these results are doubtful; see the notes after them.", "structure": {"cell": {"a": 3.849, "c": 3.716}, "sites": [["V", "1a", 0, 0, 0], ["Rh", "2e", 0, 0.5, 0.5], ["Pd", "1c", 0.5, 0.5, 0]], "relaxed_in": "r²SCAN", "starting_structure": "a calculated one from the Alexandria database"}, "values": {"anisotropy_constant_MJ_per_m3": 0.0052, "anisotropy_energy_meV_per_magnetic_atom": 0.0018, "easy_axis": "c", "direction_is_clear_of_the_k_point_error": false, "orbital_moments_μB": {"spins along c": {"V": -0.005}, "spins along a": {"V": -0.008}}}, "ground_state": {"method": "r²SCAN", "program": "dft", "energy_above_hull_meV_per_atom": 76, "magnetic_order": "antiferromagnetic"}, "notes_on_the_results": {"notes": ["In the calculated order, spins are opposed in all of the V–V pairs at 3.72 Å and in all at 3.85 Å. The real crystal's pattern can be another.", "Spin–orbit coupling is added to the collinear state by second variation. In r²SCAN the spin moments within atomic spheres are V ±0.93 μB.", "The easy axis comes out as c. Spins at right angles to it, along a, cost 0.0018 meV per magnetic atom more, so K = 0.0052 MJ/m³, to within about 0.0099 from the k-points and how they are summed. K is too near its error, so which direction is easier isn't settled.", "In meV per magnetic atom, the energy along a less that along c is made of +0.0050 from spin–orbit coupling in second variation with smearing, −0.0028 from removing the smearing and −0.0004 from the dipolar fields between the atoms (without a sample's shape). Half the change in each element's spin–orbit energy is V +0.0053, Rh +0.0404, Pd −0.0358. That splits what two elements cause together equally between them, and would add up to the first part if second order were exact. The shares leave out what removing the smearing adds, so they are at best a rough guide to which element causes the anisotropy.", "Orbital moments are means over a site's atoms, projected on orthogonalised (Löwdin) atomic orbitals, in second variation, and positive where parallel to the atom's spin.", "The elements' parts nearly cancel, so second variation may be far off a self-consistent result.", "The dipolar part is summed over the spin density of the run without spin–orbit coupling. It leaves out each atom's field on itself, taking an atom to be all the points that lie nearest to it. With touching spheres as the atoms, it would be −0.0006 meV per magnetic atom, in place of −0.0004.", "In its projected form, r²SCAN sees the spin density only along the direction that is being tested, so a tilt of the spins away from that direction has no exchange field.", "By the DFT code's own check, second variation's spin–orbit part may be off even in sign, through terms of higher order in the coupling or too coarse a k-mesh.", "The finest k-mesh has 2,744 points. The directions' energies are summed on it by tetrahedra, which have no smearing but converge more slowly with the k-mesh. The density, the spin and orbital moments and the elements' shares have a Gaussian smearing of 0.1 eV. The PAW data and the cutoff, of 495 eV, are the defaults of the DFT code."]}, "run_times": {"this_property": ["r²SCAN single point (8 atoms, 7×7×7 k-mesh, spin-polarised): 19 s on 4 vCPUs (Intel Xeon).", "NumPy and SciPy, dipolar sum over the spin density: 3 s on 4 vCPUs (Intel Xeon).", "r²SCAN single point with force-theorem magnetic anisotropy, continued from the converged state (8 atoms, 7×7×7 k-mesh, 14×14×14 k-mesh for the non-self-consistent bands, spin-polarised): 2.7 min on 4 vCPUs (Intel Xeon).", "Together these used 12 vCPU-minutes."]}}